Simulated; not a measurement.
{"formula": "K2MoO3S", "space_group": "C2/m", "property": "lattice thermal conductivity", "of": {"temperature_K": 300}, "method": {"name": "the phonons' Boltzmann equation with three-phonon, four-phonon and isotope scattering, and wave-like tunnelling between branches, on forces from r²SCAN", "program": "The DFT code, phono3py 4.13 and FourPhonon 1.3, with our own scripts for the force constants", "known_error": "In our tests near 300 K, some in PBEsol, crystals that were too anharmonic for this method or had imaginary modes came out at 0.3 to 4 times the measured value."}, "notes": ["The crystal is taken as perfectly ordered, and any mixing of its elements on one kind of site, as in a solid solution, would usually lower the conductivity, and greatly if their masses differ widely.", "An element's sites are numbered in the order in which the structure lists them.", "Wavevectors q are in the reciprocal axes of the conventional cell.", "The remaining notes are on the crystal's structure and ground state.", "In a wide-gap oxide of Ti, V, Nb, Ta, Mo or W, the gap in r²SCAN is typically 0 to 15% below the measured edge of absorption, by our tests."], "caution": "Some of these results are doubtful; see the notes after them.", "structure": {"cell": {"a": 12.953, "b": 6.144, "c": 7.611, "beta": 109.24}, "sites": [["K", "4i", 0.0077, 0, 0.2952], ["K", "4i", 0.3265, 0, 0.7645], ["Mo", "4i", 0.3503, 0, 0.2908], ["O", "4i", 0.4493, 0, 0.1802], ["O", "8j", 0.1343, 0.2659, 0.5699], ["S", "4i", 0.1811, 0, 0.0824]], "relaxed_in": "r²SCAN", "starting_structure": "a calculated one from the Materials Project"}, "values": {"conductivity_W_per_m_K": null}, "ground_state": {"method": "r²SCAN", "program": "dft", "energy_above_hull_meV_per_atom": 0, "magnetic_order": "none"}, "notes_on_the_results": {"notes": ["The conductivity isn't settled, since the calculation gives its phonons a mean width of 23.7% of their frequencies, counting none as over 100%, which is too wide for the method, whose limit is 8%. That width may be the method's error, since the crystal has stiff bonds, with phonons up to 919 cm⁻¹, and where such bonds swing, as in a molecular ion, this method can overstate four-phonon scattering. Without four-phonon scattering, whose calculated rates are unsure once they are so high, the mean width would be 5.7%. The fitted force constants give no imaginary phonon.", "The solution itself came to 0.47 W/(m K), as a mean over directions. That and the figures below may be far off, and count as no values. In our tests, crystals that were too anharmonic mostly came out at 0.4 to 0.9 times their measured conductivities, but CuI at 4 times. The force constants were fitted to the forces in 100 randomly displaced supercells, with Born charges found by perturbation theory with r²SCAN.", "By direction, the solution came to 0.45 W/(m K) along a, 0.51 along b and 0.44 along c.", "The heat capacity is 1.69 MJ/(m³ K). In displacements as large as classical thermal motion's, the cubic forces are 17% of the harmonic ones. The strongest bonds set that figure, which says little of a loosely held atom. Over all the modes, most of which carry little heat, the phonons' widths are on average 23.7% of their frequencies, and would be 5.7% without four-phonon scattering. Four-phonon collisions make 52% of the scattering of those that carry the heat.", "Half of the heat is carried by phonons below 43 cm⁻¹, and nine tenths below 474, in a spectrum that reaches 919 and whose widest gap runs from 501 to 832. Half is carried by free paths of over 1.3 nm, in modes that hold 1.4% of the heat capacity. Half is carried by phonons that are faster than 2.0 km/s, and half by those that live longer than 0.71 ps. These medians follow whichever modes still carry the heat, so more scattering can raise them.", "By frequency, in steps of 50 cm⁻¹ from zero, the shares of the heat are 55, 15, 9, 4, 1, 0, 5, 0, 0 and 8%, with 3% above 500. By branch, counted from the lowest at each wavevector, the first 6 carry 10, 28, 20, 2, 3 and 2%, and the other 36 together 35%.", "These are the 8 modes with the largest shares of the heat on this mesh of 630 wavevectors, each with its number of equivalent wavevectors, its frequency, speed and lifetime, and their joint share: branch 3 at q = (1/5, 0, 0), ×2, 23 cm⁻¹, 4.2 km/s, 4.9 ps, 4.1%; branch 3 at q = (1/5, 0, −1/7), ×2, 26 cm⁻¹, 3.6 km/s, 5.2 ps, 3.9%; branch 3 at q = (0, 0, 1/7), ×2, 27 cm⁻¹, 4.2 km/s, 3.0 ps, 3.0%; branch 2 at q = (0, 0, 1/7), ×2, 14 cm⁻¹, 2.4 km/s, 8.2 ps, 2.7%; branch 2 at q = (1/5, 0, 0), ×2, 13 cm⁻¹, 2.5 km/s, 8.2 ps, 2.3%; branch 2 at q = (1/5, 0, −1/7), ×2, 14 cm⁻¹, 2.4 km/s, 6.3 ps, 2.1%; branch 1 at q = (0, 1/9, 0), ×2, 2 cm⁻¹, 2.4 km/s, 4.5 ps, 1.5%; branch 2 at q = (2/5, 1/9, −2/7), ×4, 31 cm⁻¹, 2.5 km/s, 2.4 ps, 1.1%. The modes nearest Γ also stand for the longer waves that the mesh misses, so their shares, and those of the lowest frequencies, depend on the mesh. The four-phonon rates are sampled at random, so the lifetime and share of a mode that is scattered mostly that way can be far off.", "It would be 77% higher without four-phonon scattering, 1% higher with one isotope of each element, and the same by relaxation times, which treat every collision as resisting the flow. Tunnelling between modes gives 67% of it, or 0.31 W/(m K), which is left out of the shares of the heat above. Our own correction for the longest sound waves, which phono3py's mesh samples poorly, gives 4% of the conductivity. In grains of 100 nm, whose walls scatter every phonon, it is 0.46 W/(m K), or 98% as much. That includes 0.31 W/(m K) of tunnelling, which was calculated again with the walls' scattering added to the modes' widths. Of the heat in those grains, tunnelling aside, half is carried below 45 cm⁻¹ and nine tenths below 476, and the lowest three branches carry 57%. With tunnelling, the conductivity within such a grain is 0.44 W/(m K) along a, 0.51 along b and 0.43 along c. Tunnelling isn't calculated again for the mean values without four-phonon scattering and with one isotope of each element, but is held at 0.31 W/(m K).", "By the fitted force constants, the lowest optical mode at Γ is 51 cm⁻¹, moving the atoms mostly along b, with 43% of its kinetic energy on O (42% on O2), 30% on K (19% on K1 and 11% on K2) and 24% on Mo; and the lowest mode of the waves that double the cell, at the zone-boundary point q = (1, 0, 0), is 15 cm⁻¹, moving the atoms mostly along b, with 39% of its kinetic energy on O (26% on O1 and 13% on O2), 30% on K (16% on K1 and 13% on K2), 16% on Mo and 15% on S. Under 40 cm⁻¹ the fit can be off by tens of cm⁻¹, and can hide a weak instability. A mode can be low because its atoms are heavy, so these shares needn't show which atom is held most loosely.", "At 300 K its phonons are strongly damped. Heat then also shifts their frequencies, which is left out, and can change the value by a third or more. The widths and the four-phonon share may be too high, and the conductivity too low, since the crystal has stiff bonds, with phonons up to 919 cm⁻¹, and where such bonds swing, as in a molecular ion, this method can overstate four-phonon scattering.", "In its harmonic spectrum, by frozen waves, a mode at Γ or on the zone's boundary is too soft, beside the calculation's noise, to be sure of its frequency or that it's real."]}, "run_times": {"this_property": ["Drawing of randomly displaced supercells: 1 s on 4 vCPUs (AMD EPYC).", "r²SCAN single point, 30 runs: from 15 s (56 atoms, 2 k-points) to 27 s (70 atoms, 2 k-points) on 4 vCPUs (AMD EPYC), summing to 11 min.", "r²SCAN single point, 74 runs: from 6 s (56 atoms, 4 k-points) to 23 s (70 atoms, 2×2×2 k-mesh) on 16 vCPUs (AMD EPYC), summing to 15 min.", "r²SCAN DFPT permittivity and Born charges with their ground state (14 atoms, 36 k-points, further k-points of its own for the field's response): 13 s on 16 vCPUs (AMD EPYC).", "phono3py and FourPhonon, phonon Boltzmann transport with three-phonon scattering and randomly sampled four-phonon processes, after a fit of force constants to given forces (14 atoms, 630 three-phonon q-points): 7.2 min on 16 vCPUs (Intel Xeon).", "Together these used 6.6 vCPU-hours."]}}